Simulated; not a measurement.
{"fragment": "CC(C)NH2", "formula": "C3H2N", "face": "Co(0001)", "about": "Part of a network of reactions for the thermal atomic layer deposition of Co on itself. The slab was cut from the crystal at rev-vdW-DF2's lattice (a = 2.478, c = 4.003 Å), and is 6.0 Å thick, with its lowest 50% of atoms held. It's a magnet in rev-vdW-DF2, with up to 1.7 μB on an atom, and the learned potentials that proposed its structures take no spin. In rev-vdW-DF2's tests of this slab with Cl, CO and an adatom, a finer k-mesh than the energies' moved an energy of adsorption by up to 0.02 eV (1.2%), a wider cell (where the site was the same) by 0.01 eV (0.7%), and more held layers by 0.02 eV (0.9%), where the percentages are of those energies' mean size. r²SCAN+rVV10 makes the clean slab a stronger magnet than rev-vdW-DF2 does (1.80 μB an atom against 1.67), and can stand apart on it: counted from CH₄ and H₂, it puts a C atom 0.67 eV higher, against at most 0.13 on the pure metals without spin.", "method": "Plane-wave PAW DFT. rev-vdW-DF2 made the structures and vibrations, from starts that learned potentials proposed, and r²SCAN+rVV10, optB88-vdW and RPBE are single points on those structures. optB88-vdW is close kin to rev-vdW-DF2, so their agreement shows little, and RPBE has no dispersion, so it binds large fragments too weakly. A star marks what is adsorbed. Each fragment is alone in its cell on a clean face, where a film that grows is crowded and rough. Energies are electronic, with no zero-point energy unless they say so. The slab is Co64, with its lowest 32 atoms held, in a cell of 0.85 nm² by 22.5 Å, with a dipole correction. Its k-mesh is 2×2 shifted for structures and 3×3 shifted for energies, which are extrapolated from a Gaussian smearing of 0.2 eV. Each energy had a search for lower electronic states. rev-vdW-DF2's also tested for a magnet, and the other methods have spin only where it found one. Free molecules and solids were relaxed in rev-vdW-DF2 too, in cells and meshes of their own, and each method has one cutoff for them and the slab. Atoms count as bonded within 1.22 times the sum of their covalent radii plus 0.1 Å, and hollows of different stacking aren't told apart. Wavenumbers are with the slab held still, so by the reduced mass the stretch of a bond to one of its atoms is too low, by up to about half where that atom is much the lighter.", "search": "The learned potential PET-MAD relaxed 112 starts, which were made by docking it at random sites. It then tried 64 changes to the lowest. Another learned potential relaxed 144 more starts. DFT relaxed 5 of the proposed structures.", "known_errors": ["Against 9 binding energies of H, O and small molecules on Ru, Rh and Ir, derived from measurements, the mean absolute error was 0.33 eV (29% of the mean size) in rev-vdW-DF2, 0.49 (43%) in r²SCAN+rVV10, 0.33 (29%) in optB88-vdW and 0.29 (25%) in RPBE. In rev-vdW-DF2, all of them were too strong. RPBE's error is mostly that of NH₃ and two alkanes, which it binds too weakly or not at all. In rev-vdW-DF2, 7 differences between them of over 0.2 eV (0.61 on average) were 25% off, and 100% had the right sign. So rev-vdW-DF2 missed our pass mark (0.2 eV and 25%, with differences under 50% off and 85% right in sign). Trends between faces are barely tested. No measured case had a halogen, a precursor or a large ligand, or was on Mo or a compound.", "A random 75 early fragments were searched again, about three times as hard and from another seed. In rev-vdW-DF2 that found a state over 0.1 eV lower (3% of a mean formation energy) in 6 of them, by at most 0.8 eV. The larger ones among them had had about 50 to 65 starts on PET-MAD, where later ones have 112."], "first_starts_that_became_something_else_on_PET-MAD": {"CCCNH2*": 5}, "formation_energy_eV": {"reaction": "3 CH4(g) + NH3(g) → CC(C)NH2* + 6.5 H2(g)", "rev-vdW-DF2": 4.23, "r²SCAN+rVV10": 5.25, "optB88-vdW": 4.33, "RPBE": 5.7, "range": "1.47 eV, 30% of their mean size (1.02 eV without RPBE)", "signs": "agree"}, "in_rev-vdW-DF2": {"bonded": "C to 3 Co (×2); C to 1 Co", "bonds_to_the_slab_Å": {"C1–Co(s)": [1.87, 1.89, 1.93], "C2–Co(s)": [2.16], "C3–Co(s)": [1.87, 1.89, 1.93]}, "own_bonds_Å": {"C1–C2": 1.44, "C2–C3": 1.44, "C2–N4": 1.36, "N4–H5": 1.02, "N4–H6": 1.02}, "bader_charge_e": -0.9, "bader_charges_e": {"C1": -0.53, "C2": 0.45, "C3": -0.53, "N4": -1.09, "H5": 0.4, "H6": 0.4}, "work_function_eV": {"clean": 5.21, "with_it": 4.41}, "d_band_centre_of_the_bonded_atoms_when_clean_eV": -1.39, "moment_of_the_cell_μB": {"clean": 106.89, "with_it": 103.75}, "largest_move_of_a_slab_atom_Å": 0.13, "wavenumbers_cm-1": "91 179 314 330 395 406 456 479 579 596 609 959 1008 1252 1403 1575 3437 3556", "poses_and_their_eV_above_it_on_the_structures_mesh": [["C to 3 Co (×2); C to 1 Co", 0.0], ["C to 3 Co (×2); C to 1 Co", 0.17], ["C to 3 Co (×2); C to 1 Co; N to 1 Co", 0.45]], "structure_Å": "C1 0.00 0.00 1.23; C2 0.84 -0.86 2.03; C3 1.16 -2.02 1.23; N4 1.40 -0.54 3.22; H5 2.20 -1.07 3.53; H6 1.35 0.43 3.52; Co(s) 1.31 -0.60 -0.07; Co(s) -0.01 1.53 0.12; Co(s) -1.29 -0.67 0.05; Co(s) 2.49 -2.80 0.13; Co(s) -0.05 -2.82 0.05"}, "run_times": ["a search for a fragment's poses with the learned potential PET-MAD (70 atoms): 598 s on 16 vCPUs (AMD EPYC).", "relaxations with a learned potential, and not DFT (70 atoms): 31 s on one shared H100.", "rev-vdW-DF2 relaxation of a slab, 6 runs (64 to 70 atoms): 82 to 394 s each on 16 vCPUs (AMD EPYC, Intel Xeon).", "rev-vdW-DF2 single point on a slab, with a search for lower electronic states, 3 runs (64 to 70 atoms): 138 to 294 s each on 16 vCPUs (Intel Xeon).", "r²SCAN+rVV10 single point on a slab, with a search for lower electronic states, 2 runs (64 to 70 atoms): 241 to 339 s each on 16 vCPUs (AMD EPYC).", "optB88-vdW single point on a slab, with a search for lower electronic states, 2 runs (64 to 70 atoms): 277 to 306 s each on 16 vCPUs (AMD EPYC, Intel Xeon).", "RPBE single point on a slab, with a search for lower electronic states, 2 runs (64 to 70 atoms): 124 to 153 s each on 16 vCPUs (AMD EPYC).", "rev-vdW-DF2 force constants of an adsorbate by finite differences in the DFT code (70 atoms): 1,457 s on 16 vCPUs (Intel Xeon)."]}